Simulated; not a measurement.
{"formula": "ScMo3", "space_group": "Immm", "property": "orbital make-up of the electronic states", "method": {"name": "r²SCAN, with Löwdin's projections of the states", "program": "our DFT code", "known_error": "In our tests on 61 crystals, our DFT code and VASP agreed within 0.05 eV on a centre and 1 point on a share nine times in ten, but another choice of orbitals often changes a share by 10 to 60% of itself, and typically moves a centre by 0.1 eV, or by 0.3 for an early metal's d and 0.7 for a metal's p."}, "notes": ["Our DFT code projects the states on free atoms' orbitals, made orthogonal by Löwdin's method, and our own script averages over energy, so counts and shares are approximate.", "A shell's centre is the mean energy of the middle 80% of its filled states, over all its element's atoms, and its marks are the means around their 10% and 90% points. Its count includes its share of the bonds, so a formally empty shell has one too.", "Energies are from the Fermi level, and states are counted down to −17 eV. A shell may have gaps between its marks, so its centre is a mean and needn't be a level. Weight in a distant band can pull a mark far out, and the centre too.", "Densities of states are of both spins, and are converged to about 5%, except beside narrow peaks and in dips. Those at the Fermi level are averaged over about 0.1 eV, so beside a steep edge they take in its tail.", "The rest of the states lies in shells that aren't named, such as most elements' outer s, or in no orbital, as between the atoms. Most metals' empty p shells aren't projected on, so their neighbours' counts and shares take in part of that weight.", "The d shell of Sc is wide enough to take in part of the neighbours' states, so its weight in the filled states and at the Fermi level can be too high."], "values": {"filled_shells": {"Sc 3d": {"electrons_per_atom": 1.9, "centre_eV": -1.69, "lower_mark_eV": -3.6, "upper_mark_eV": -0.3}, "Mo 4d": {"electrons_per_atom": 5.3, "centre_eV": -2.09, "lower_mark_eV": -3.7, "upper_mark_eV": -0.6}}, "states_at_the_fermi_level_per_eV_per_atom": 0.95, "mean_states_per_eV_per_atom_in_ranges_from_the_fermi_level": {"−1.5 to 0 eV": 1.15, "−0.3 to 0 eV": 0.9, "0 to 0.3 eV": 0.76, "0 to 1.5 eV": 0.65}, "shares_at_the_fermi_level_percent": {"Mo 4d": 70, "Sc 3d": 17, "the rest": 13}, "states_at_the_fermi_level_per_eV_per_atom_of_its_element": {"Sc 3d": 0.64, "Mo 4d": 0.89}}, "structure": {"cell": {"a": 3.181, "b": 4.607, "c": 9.078}, "sites": [["Sc", "2a", 0, 0, 0], ["Mo", "2c", 0.5, 0.5, 0], ["Mo", "4j", 0.5, 0, 0.2644]], "relaxed_in": "r²SCAN", "starting_structure": "a calculated one from the Alexandria database"}, "ground_state": {"method": "r²SCAN", "program": "our DFT code", "energy_above_hull_meV_per_atom": 95, "magnetic_order": "none"}, "notes_on_the_results": {"notes": ["Within 1.5 eV of the Fermi level the density of states, per eV and atom and averaged over about 0.1 eV, is highest (1.48) at −0.75 eV. Within 1.5 eV of the Fermi level it is lowest (0.52) at +0.45 eV."]}, "run_times": {"this_property": ["Our DFT code, r²SCAN single point with density of states (4 atoms, 12×12×12 k-mesh, 22×22×22 k-mesh for the density of states): 40 s on 16 vCPUs (Intel Xeon)."]}}